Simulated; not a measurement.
{"formula": "La10Si8O3", "space_group": "P6/mmm", "property": "core-level binding energy in X-ray photoemission", "of": {"line": "Si 2p3/2"}, "method": {"name": "HSE06 without the valence electrons' spin–orbit coupling, with a core electron lifted to the Fermi level on one atom in a supercell of 42 atoms, and the valence electrons relaxed (ΔSCF)", "program": "dft", "known_error": "In our tests without moments, this calculation in HSE06 missed 25 measured lines of B to Ti by 0.45 eV on average, mostly on the low side."}, "notes": ["The sites of Si are numbered as the structure lists them, and a value without a site is the mean over its atoms.", "The energies are the calculation's own, with no measured line to set their scale. In the supercell, the DFT code's search for a lower state of the electrons was off. Satellites, vibrations and surfaces are left out."], "values": {"binding_energy_from_the_fermi_level_eV": 98.69, "binding_energy_from_the_fermi_level_by_site_eV": {"Si1": 98.07, "Si2": 98.9}, "counted_from": "the Fermi level"}, "structure": {"cell": {"a": 10.982, "c": 4.679}, "sites": [["La", "1a", 0, 0, 0], ["La", "3g", 0.5, 0, 0.5], ["La", "6l", 0.2097, 0.4194, 0], ["Si", "2d", "1/3", "2/3", 0.5], ["Si", "6k", 0.2172, 0, 0.5], ["O", "3f", 0.5, 0, 0]], "relaxed_in": "r²SCAN", "starting_structure": "a measured one from the Crystallography Open Database"}, "ground_state": {"method": "r²SCAN", "program": "dft", "energy_above_hull_meV_per_atom": 8, "magnetic_order": "none"}, "notes_on_the_results": {"notes": ["The same calculation in plain r²SCAN gives a mean of 100.24 eV. Part of that difference is the core's own, and alike in all of the element's crystals."]}, "run_times": {"this_property": ["HSE06 single point (21 atoms, 72 k-points): 4.1 min on 16 vCPUs (AMD EPYC).", "HSE06 ΔSCF core-level binding energy from a ground state and a spin-polarised core-hole run, 2 runs (42 atoms, 36 k-points): 22 to 45 min each on 32 vCPUs (Intel Xeon).", "r²SCAN single point (21 atoms, 72 k-points): 36 s on 4 vCPUs (Intel Xeon).", "r²SCAN ΔSCF core-level binding energy from a ground state and a spin-polarised core-hole run, 2 runs (42 atoms, 36 k-points): 67 to 97 s each on 16 vCPUs (AMD EPYC).", "Together these used 37 vCPU-hours."]}}